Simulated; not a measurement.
{"formula": "Ag2AlBS4", "space_group": "I-4", "property": "infrared spectrum", "method": {"name": "r²SCAN, from the harmonic vibrations at Γ and the Born charges", "program": "dft", "known_error": "In our tests of r²SCAN on 200 measured infrared and Raman lines of 41 crystals, half of the frequencies were within 1.6% and nine in ten within 7%, soft ones worst, but no intensity was compared with a measurement."}, "notes": ["By symmetry, the optical modes are 3A, seen in Raman spectra alone; and 6B + 6E, seen in both Raman and infrared spectra.", "Only a few kinds of bond are examined in naming a mode's motion, so it may also stretch others.", "The lines are at their harmonic, transverse frequencies. Stability away from Γ wasn't calculated. Intensities are areas, averaged over directions and for a mole of the formula as it's written. A relative one has the largest as 100, and is null where symmetry forbids the line. Brackets give the direction of the field that is absorbed. Only the main shares of the kinetic energy are given.", "The remaining notes are on the crystal's structure and ground state.", "r²SCAN puts Cu's and Ag's filled d levels too high, so such a compound's gap is typically 0.6 to 1.1 eV too narrow, and can close."], "structure": {"cell": {"a": 5.59, "c": 9.546}, "sites": [["Ag", "2a", 0, 0, 0], ["Ag", "2c", 0, 0.5, 0.25], ["Al", "2b", 0, 0, 0.5], ["B", "2d", 0, 0.5, 0.75], ["S", "8g", 0.1821, 0.2784, 0.6353]], "relaxed_in": "r²SCAN", "starting_structure": "a calculated one from the Alexandria database"}, "values": {"infrared_active_lines": 12, "strongest_line_cm-1": 604, "its_intensity_km_per_mol": 1277, "total_intensity_km_per_mol": 3225, "highest_polar_longitudinal_frequency_cm-1": 635, "lines": [{"frequency_cm-1": 37, "symmetry": "E (⊥ c)", "relative_intensity": 0, "raman_active": true, "kinetic_energy": "Ag 84%"}, {"frequency_cm-1": 59, "symmetry": "B (∥ c)", "relative_intensity": 0, "raman_active": true, "kinetic_energy": "Ag 96%"}, {"frequency_cm-1": 93, "symmetry": "B (∥ c)", "relative_intensity": 0, "raman_active": true, "kinetic_energy": "Ag 43%, S 35%, Al 18%"}, {"frequency_cm-1": 127, "symmetry": "E (⊥ c)", "relative_intensity": 5, "raman_active": true, "kinetic_energy": "Ag 44%, S 39%"}, {"frequency_cm-1": 210, "symmetry": "E (⊥ c)", "relative_intensity": 6, "raman_active": true, "kinetic_energy": "S 79%", "motion": "turns BS₄ groups"}, {"frequency_cm-1": 258, "symmetry": "B (∥ c)", "relative_intensity": 13, "raman_active": true, "kinetic_energy": "S 71%, Al 25%"}, {"frequency_cm-1": 263, "symmetry": "A", "relative_intensity": null, "raman_active": true, "kinetic_energy": "S 100%", "motion": "bends BS₄ groups"}, {"frequency_cm-1": 292, "symmetry": "E (⊥ c)", "relative_intensity": 9, "raman_active": true, "kinetic_energy": "S 70%, Al 20%", "motion": "bends BS₄ groups"}, {"frequency_cm-1": 306, "symmetry": "A", "relative_intensity": null, "raman_active": true, "kinetic_energy": "S 100%", "motion": "turns BS₄ groups"}, {"frequency_cm-1": 317, "symmetry": "B (∥ c)", "relative_intensity": 0, "raman_active": true, "kinetic_energy": "S 93%", "motion": "bends BS₄ groups"}, {"frequency_cm-1": 417, "symmetry": "A", "relative_intensity": null, "raman_active": true, "kinetic_energy": "S 100%", "motion": "stretches B–S symmetrically"}, {"frequency_cm-1": 438, "symmetry": "B (∥ c)", "relative_intensity": 28, "raman_active": true, "kinetic_energy": "S 52%, Al 47%", "motion": "stretches Al–S"}, {"frequency_cm-1": 442, "symmetry": "E (⊥ c)", "relative_intensity": 52, "raman_active": true, "kinetic_energy": "S 51%, Al 49%", "motion": "stretches Al–S"}, {"frequency_cm-1": 584, "symmetry": "B (∥ c)", "relative_intensity": 37, "raman_active": true, "kinetic_energy": "B 87%", "motion": "stretches B–S antisymmetrically"}, {"frequency_cm-1": 604, "symmetry": "E (⊥ c)", "relative_intensity": 100, "raman_active": true, "kinetic_energy": "B 86%", "motion": "stretches B–S antisymmetrically"}]}, "ground_state": {"method": "r²SCAN", "program": "dft", "energy_above_hull_meV_per_atom": 28, "magnetic_order": "none"}, "notes_on_the_results": {"notes": ["The Born charges, as means over directions and each element's atoms, are 1.03 for Ag, 2.74 for Al, 2.06 for B and −1.71 for S. A line's dipole needn't follow from the mean Born charges, since their principal values run from −2.53 to −1.10 for S."]}, "run_times": {"this_property": ["r²SCAN DFPT Γ-point phonons, permittivity and Born charges with their ground state (8 atoms, 5×5×5 k-mesh, further k-points of its own for the field's response): 19 s on 16 vCPUs (AMD EPYC)."]}}